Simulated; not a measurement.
{"formula": "NpB12H12", "space_group": "P1", "property": "electric field gradients and quadrupole couplings", "method": {"name": "r²SCAN", "program": "dft", "known_error": "In our tests on 74 crystals, none a known magnet or with a U, 83 quadrupole couplings lay typically 10% from the measured ones, but small ones can be far off, and in four salts with nearly degenerate d orbitals Fe's Mössbauer splittings were mostly 1.6 to 3 times too large."}, "notes": ["The gradients are for atoms at rest. Vzz is the tensor's principal value of largest size. A coupling is the size of eQVzz/h, for the isotope's tabulated quadrupole moment Q (Stone, IAEA, INDC(NDS)-0833, 2021). A site's number counts its element's sites in the structure's order.", "Spin–orbit coupling is left out, which can move the gradients at and beside Np. In our tests it moved some heavy elements' by next to nothing, and Bi's in Bi₂Se₃ by over half.", "The gradients are those of the magnetic state, whose order, uneven filling of the orbitals or slight distortion can give a site a gradient or an asymmetry that the structure's symmetry forbids. Where it makes a site's atoms differ, the largest is given. An NQR line leaves out the hyperfine field of that order, which would split it.", "Our tests had no ²H.", "The remaining notes are on the crystal's structure and ground state.", "A partly filled 5f shell has several states in r²SCAN, and a calculation can end in one that is up to 0.1 eV per atom above the lowest, with another gap and another ranking of the magnetic orders. An order of the 5f electrons can distort a crystal far more here than it really does: in our tests it strained a cubic one by 3.5%.", "The ground state's moments on neptunium are the spins alone, without the orbital moments that spin–orbit coupling brings. The real moments on neptunium, and their order, may be quite different, or they may vanish.", "r²SCAN puts the filled 5f levels of neptunium too high and the empty ones too low, so the real gap may be much wider than r²SCAN's.", "r²SCAN can choose the wrong magnetic order, or give one to a crystal that really has none."], "caution": "Some of these results are doubtful; see the notes after them.", "structure": {"cell": {"a": 6.836, "b": 12.146, "c": 13.164, "alpha": 62.69, "beta": 75.09, "gamma": 88.75}, "sites": [["Np", "1a", 0, 0, 0], ["Np", "1a", 0.2445, 0.5657, 0.5], ["Np", "1a", 0.4994, 0.5003, 0.9993], ["Np", "1a", 0.7457, 0.0843, 0.5007], ["B", "1a", 0.0062, 0.1718, 0.2546], ["B", "1a", 0.014, 0.1796, 0.7499], ["B", "1a", 0.0182, 0.293, 0.6032], ["B", "1a", 0.0323, 0.2291, 0.0163], ["B", "1a", 0.0762, 0.0375, 0.7485], ["B", "1a", 0.0798, 0.2193, 0.5123], ["B", "1a", 0.0827, 0.3344, 0.163], ["B", "1a", 0.097, 0.3696, 0.0161], ["B", "1a", 0.1145, 0.0622, 0.6003], ["B", "1a", 0.1764, 0.2269, 0.1104], ["B", "1a", 0.1795, 0.7795, 0.1558], ["B", "1a", 0.2288, 0.293, 0.6583], ["B", "1a", 0.2594, 0.6386, 0.2485], ["B", "1a", 0.2644, 0.1367, 0.7476], ["B", "1a", 0.2705, 0.3164, 0.5116], ["B", "1a", 0.2733, 0.6737, 0.1], ["B", "1a", 0.3257, 0.7786, 0.2498], ["B", "1a", 0.3267, 0.0631, 0.6556], ["B", "1a", 0.3285, 0.1741, 0.5097], ["B", "1a", 0.3445, 0.8361, 0.0106], ["B", "1a", 0.3758, 0.9015, 0.1016], ["B", "1a", 0.4182, 0.6234, 0.6617], ["B", "1a", 0.4225, 0.2202, 0.5993], ["B", "1a", 0.4751, 0.6083, 0.1609], ["B", "1a", 0.4902, 0.785, 0.6081], ["B", "1a", 0.4923, 0.6741, 0.7538], ["B", "1a", 0.5087, 0.6721, 0.2523], ["B", "1a", 0.5297, 0.731, 0.0141], ["B", "1a", 0.5739, 0.7146, 0.5154], ["B", "1a", 0.5763, 0.5354, 0.7508], ["B", "1a", 0.5816, 0.8349, 0.162], ["B", "1a", 0.593, 0.8715, 0.0148], ["B", "1a", 0.6247, 0.5607, 0.602], ["B", "1a", 0.6765, 0.7293, 0.107], ["B", "1a", 0.6816, 0.281, 0.1541], ["B", "1a", 0.6952, 0.7955, 0.6641], ["B", "1a", 0.7469, 0.82, 0.5174], ["B", "1a", 0.748, 0.6425, 0.7517], ["B", "1a", 0.7572, 0.1395, 0.2492], ["B", "1a", 0.7747, 0.1739, 0.1], ["B", "1a", 0.8258, 0.2802, 0.2487], ["B", "1a", 0.8292, 0.6814, 0.5133], ["B", "1a", 0.8297, 0.572, 0.6586], ["B", "1a", 0.8492, 0.3361, 0.0097], ["B", "1a", 0.8794, 0.4021, 0.1004], ["B", "1a", 0.9065, 0.7324, 0.6052], ["B", "1a", 0.9237, 0.1337, 0.6596], ["B", "1a", 0.9731, 0.1071, 0.1636], ["H", "1a", 0.0027, 0.0004, 0.1892], ["H", "1a", 0.0029, 0.7959, 0.1759], ["H", "1a", 0.0091, 0.9373, 0.833], ["H", "1a", 0.0163, 0.2515, 0.4269], ["H", "1a", 0.0622, 0.1117, 0.3423], ["H", "1a", 0.072, 0.9822, 0.5774], ["H", "1a", 0.0766, 0.7725, 0.5849], ["H", "1a", 0.1117, 0.2145, 0.9311], ["H", "1a", 0.1391, 0.5563, 0.3325], ["H", "1a", 0.1691, 0.6169, 0.0751], ["H", "1a", 0.1901, 0.3899, 0.1881], ["H", "1a", 0.2125, 0.4535, 0.9318], ["H", "1a", 0.2443, 0.5842, 0.6836], ["H", "1a", 0.2537, 0.7953, 0.3345], ["H", "1a", 0.2648, 0.3731, 0.6829], ["H", "1a", 0.2851, 0.8925, 0.9241], ["H", "1a", 0.33, 0.1084, 0.8321], ["H", "1a", 0.339, 0.0063, 0.0774], ["H", "1a", 0.3445, 0.4142, 0.4258], ["H", "1a", 0.3477, 0.2045, 0.094], ["H", "1a", 0.3692, 0.8579, 0.589], ["H", "1a", 0.3716, 0.67, 0.8407], ["H", "1a", 0.4341, 0.9806, 0.6759], ["H", "1a", 0.4382, 0.1713, 0.4238], ["H", "1a", 0.5053, 0.2982, 0.1731], ["H", "1a", 0.506, 0.5019, 0.1859], ["H", "1a", 0.5121, 0.7426, 0.4301], ["H", "1a", 0.5178, 0.4336, 0.835], ["H", "1a", 0.568, 0.6116, 0.3389], ["H", "1a", 0.5974, 0.4802, 0.5766], ["H", "1a", 0.6008, 0.253, 0.5728], ["H", "1a", 0.6049, 0.7174, 0.9281], ["H", "1a", 0.6344, 0.0589, 0.333], ["H", "1a", 0.6706, 0.1173, 0.0748], ["H", "1a", 0.6891, 0.8906, 0.1868], ["H", "1a", 0.7067, 0.957, 0.9308], ["H", "1a", 0.7209, 0.877, 0.6893], ["H", "1a", 0.7464, 0.0975, 0.6853], ["H", "1a", 0.7517, 0.2991, 0.3323], ["H", "1a", 0.7928, 0.3936, 0.9223], ["H", "1a", 0.8119, 0.6168, 0.8366], ["H", "1a", 0.8135, 0.9199, 0.4331], ["H", "1a", 0.8442, 0.5074, 0.0751], ["H", "1a", 0.8486, 0.7085, 0.0889], ["H", "1a", 0.8994, 0.1813, 0.8355], ["H", "1a", 0.912, 0.3759, 0.582], ["H", "1a", 0.9454, 0.6823, 0.4271], ["H", "1a", 0.9467, 0.4941, 0.6818]], "relaxed_in": "r²SCAN", "starting_structure": "a guess, made by putting other elements into another crystal's structure, and relaxing or resizing it with learned potentials"}, "values": {"sites": {"Np1": {"Vzz_1e21_V_per_m2": null}, "Np2": {"Vzz_1e21_V_per_m2": null}, "Np3": {"Vzz_1e21_V_per_m2": null}, "Np4": {"Vzz_1e21_V_per_m2": null}, "B1": {"Vzz_1e21_V_per_m2": -0.59, "asymmetry": 0.14, "Vzz_axis": "towards a neighbouring H", "isotope": "11B", "quadrupole_coupling_size_MHz": 0.578, "highest_NQR_line_MHz": 0.29}, "B2": {"Vzz_1e21_V_per_m2": -0.64, "asymmetry": 0.07, "Vzz_axis": "towards a neighbouring H", "isotope": "11B", "quadrupole_coupling_size_MHz": 0.626, "highest_NQR_line_MHz": 0.313}, "B3": {"Vzz_1e21_V_per_m2": -0.92, "asymmetry": 0.24, "Vzz_axis": "towards a neighbouring H", "isotope": "11B", "quadrupole_coupling_size_MHz": 0.902, "highest_NQR_line_MHz": 0.455}, "B4": {"Vzz_1e21_V_per_m2": -0.55, "asymmetry": 0.23, "Vzz_axis": "towards a neighbouring H", "isotope": "11B", "quadrupole_coupling_size_MHz": 0.539, "highest_NQR_line_MHz": 0.272}, "B5": {"Vzz_1e21_V_per_m2": -0.73, "asymmetry": 0.08, "Vzz_axis": "towards a neighbouring H", "isotope": "11B", "quadrupole_coupling_size_MHz": 0.721, "highest_NQR_line_MHz": 0.361}, "B6": {"Vzz_1e21_V_per_m2": -0.64, "asymmetry": 0.2, "Vzz_axis": "towards a neighbouring H", "isotope": "11B", "quadrupole_coupling_size_MHz": 0.63, "highest_NQR_line_MHz": 0.317}, "B7": {"Vzz_1e21_V_per_m2": -0.65, "asymmetry": 0.37, "Vzz_axis": "towards a neighbouring H", "isotope": "11B", "quadrupole_coupling_size_MHz": 0.635, "highest_NQR_line_MHz": 0.325}, "B8": {"Vzz_1e21_V_per_m2": -0.71, "asymmetry": 0.04, "Vzz_axis": "towards a neighbouring H", "isotope": "11B", "quadrupole_coupling_size_MHz": 0.694, "highest_NQR_line_MHz": 0.347}, "B9": {"Vzz_1e21_V_per_m2": -0.81, "asymmetry": 0.25, "Vzz_axis": "towards a neighbouring H", "isotope": "11B", "quadrupole_coupling_size_MHz": 0.799, "highest_NQR_line_MHz": 0.403}, "B10": {"Vzz_1e21_V_per_m2": -1.21, "asymmetry": 0.18, "Vzz_axis": "towards a neighbouring H", "isotope": "11B", "quadrupole_coupling_size_MHz": 1.19, "highest_NQR_line_MHz": 0.597}, "B11": {"Vzz_1e21_V_per_m2": -0.66, "asymmetry": 0.28, "Vzz_axis": "towards a neighbouring H", "isotope": "11B", "quadrupole_coupling_size_MHz": 0.645, "highest_NQR_line_MHz": 0.327}, "B12": {"Vzz_1e21_V_per_m2": -0.64, "asymmetry": 0.31, "Vzz_axis": "towards a neighbouring H", "isotope": "11B", "quadrupole_coupling_size_MHz": 0.63, "highest_NQR_line_MHz": 0.32}, "B13": {"Vzz_1e21_V_per_m2": -0.61, "asymmetry": 0.17, "Vzz_axis": "towards a neighbouring H", "isotope": "11B", "quadrupole_coupling_size_MHz": 0.603, "highest_NQR_line_MHz": 0.303}, "B14": {"Vzz_1e21_V_per_m2": -0.64, "asymmetry": 0.1, "Vzz_axis": "towards a neighbouring H", "isotope": "11B", "quadrupole_coupling_size_MHz": 0.625, "highest_NQR_line_MHz": 0.313}, "B15": {"Vzz_1e21_V_per_m2": -0.65, "asymmetry": 0.16, "Vzz_axis": "towards a neighbouring H", "isotope": "11B", "quadrupole_coupling_size_MHz": 0.637, "highest_NQR_line_MHz": 0.32}, "B16": {"Vzz_1e21_V_per_m2": -0.85, "asymmetry": 0.24, "Vzz_axis": "towards a neighbouring H", "isotope": "11B", "quadrupole_coupling_size_MHz": 0.831, "highest_NQR_line_MHz": 0.42}, "B17": {"Vzz_1e21_V_per_m2": -0.73, "asymmetry": 0.11, "Vzz_axis": "towards a neighbouring H", "isotope": "11B", "quadrupole_coupling_size_MHz": 0.714, "highest_NQR_line_MHz": 0.358}, "B18": {"Vzz_1e21_V_per_m2": -0.74, "asymmetry": 0.24, "Vzz_axis": "towards a neighbouring H", "isotope": "11B", "quadrupole_coupling_size_MHz": 0.729, "highest_NQR_line_MHz": 0.368}, "B19": {"Vzz_1e21_V_per_m2": -0.69, "asymmetry": 0.21, "Vzz_axis": "towards a neighbouring H", "isotope": "11B", "quadrupole_coupling_size_MHz": 0.678, "highest_NQR_line_MHz": 0.341}, "B20": {"Vzz_1e21_V_per_m2": -0.66, "asymmetry": 0.28, "Vzz_axis": "towards a neighbouring H", "isotope": "11B", "quadrupole_coupling_size_MHz": 0.645, "highest_NQR_line_MHz": 0.327}, "B21": {"Vzz_1e21_V_per_m2": -0.84, "asymmetry": 0.17, "Vzz_axis": "towards a neighbouring H", "isotope": "11B", "quadrupole_coupling_size_MHz": 0.827, "highest_NQR_line_MHz": 0.415}, "B22": {"Vzz_1e21_V_per_m2": -0.6, "asymmetry": 0.04, "Vzz_axis": "towards a neighbouring H", "isotope": "11B", "quadrupole_coupling_size_MHz": 0.588, "highest_NQR_line_MHz": 0.294}, "B23": {"Vzz_1e21_V_per_m2": -0.83, "asymmetry": 0.21, "Vzz_axis": "towards a neighbouring H", "isotope": "11B", "quadrupole_coupling_size_MHz": 0.819, "highest_NQR_line_MHz": 0.413}, "B24": {"Vzz_1e21_V_per_m2": -0.56, "asymmetry": 0.1, "Vzz_axis": "towards a neighbouring H", "isotope": "11B", "quadrupole_coupling_size_MHz": 0.546, "highest_NQR_line_MHz": 0.273}, "B25": {"Vzz_1e21_V_per_m2": -1.19, "asymmetry": 0.15, "Vzz_axis": "towards a neighbouring H", "isotope": "11B", "quadrupole_coupling_size_MHz": 1.17, "highest_NQR_line_MHz": 0.588}, "B26": {"Vzz_1e21_V_per_m2": -0.58, "asymmetry": 0.04, "Vzz_axis": "towards a neighbouring H", "isotope": "11B", "quadrupole_coupling_size_MHz": 0.573, "highest_NQR_line_MHz": 0.287}, "B27": {"Vzz_1e21_V_per_m2": -0.57, "asymmetry": 0.08, "Vzz_axis": "towards a neighbouring H", "isotope": "11B", "quadrupole_coupling_size_MHz": 0.559, "highest_NQR_line_MHz": 0.28}, "B28": {"Vzz_1e21_V_per_m2": -0.62, "asymmetry": 0.19, "Vzz_axis": "towards a neighbouring H", "isotope": "11B", "quadrupole_coupling_size_MHz": 0.607, "highest_NQR_line_MHz": 0.305}, "B29": {"Vzz_1e21_V_per_m2": -0.6, "asymmetry": 0.25, "Vzz_axis": "towards a neighbouring H", "isotope": "11B", "quadrupole_coupling_size_MHz": 0.59, "highest_NQR_line_MHz": 0.298}, "B30": {"Vzz_1e21_V_per_m2": -0.68, "asymmetry": 0.13, "Vzz_axis": "towards a neighbouring H", "isotope": "11B", "quadrupole_coupling_size_MHz": 0.666, "highest_NQR_line_MHz": 0.334}, "B31": {"Vzz_1e21_V_per_m2": -0.64, "asymmetry": 0.34, "Vzz_axis": "towards a neighbouring H", "isotope": "11B", "quadrupole_coupling_size_MHz": 0.63, "highest_NQR_line_MHz": 0.321}, "B32": {"Vzz_1e21_V_per_m2": -0.68, "asymmetry": 0.09, "Vzz_axis": "towards a neighbouring H", "isotope": "11B", "quadrupole_coupling_size_MHz": 0.669, "highest_NQR_line_MHz": 0.335}, "B33": {"Vzz_1e21_V_per_m2": -0.83, "asymmetry": 0.15, "Vzz_axis": "towards a neighbouring H", "isotope": "11B", "quadrupole_coupling_size_MHz": 0.813, "highest_NQR_line_MHz": 0.408}, "B34": {"Vzz_1e21_V_per_m2": -1.2, "asymmetry": 0.18, "Vzz_axis": "towards a neighbouring H", "isotope": "11B", "quadrupole_coupling_size_MHz": 1.18, "highest_NQR_line_MHz": 0.593}, "B35": {"Vzz_1e21_V_per_m2": -0.64, "asymmetry": 0.29, "Vzz_axis": "towards a neighbouring H", "isotope": "11B", "quadrupole_coupling_size_MHz": 0.631, "highest_NQR_line_MHz": 0.32}, "B36": {"Vzz_1e21_V_per_m2": -0.54, "asymmetry": 0.23, "Vzz_axis": "towards a neighbouring H", "isotope": "11B", "quadrupole_coupling_size_MHz": 0.531, "highest_NQR_line_MHz": 0.268}, "B37": {"Vzz_1e21_V_per_m2": -0.67, "asymmetry": 0.07, "Vzz_axis": "towards a neighbouring H", "isotope": "11B", "quadrupole_coupling_size_MHz": 0.659, "highest_NQR_line_MHz": 0.33}, "B38": {"Vzz_1e21_V_per_m2": -0.51, "asymmetry": 0.15, "Vzz_axis": "towards a neighbouring H", "isotope": "11B", "quadrupole_coupling_size_MHz": 0.5, "highest_NQR_line_MHz": 0.251}, "B39": {"Vzz_1e21_V_per_m2": -0.75, "asymmetry": 0.18, "Vzz_axis": "towards a neighbouring H", "isotope": "11B", "quadrupole_coupling_size_MHz": 0.732, "highest_NQR_line_MHz": 0.368}, "B40": {"Vzz_1e21_V_per_m2": -0.84, "asymmetry": 0.26, "Vzz_axis": "towards a neighbouring H", "isotope": "11B", "quadrupole_coupling_size_MHz": 0.822, "highest_NQR_line_MHz": 0.415}, "B41": {"Vzz_1e21_V_per_m2": -0.55, "asymmetry": 0.15, "Vzz_axis": "towards a neighbouring H", "isotope": "11B", "quadrupole_coupling_size_MHz": 0.544, "highest_NQR_line_MHz": 0.273}, "B42": {"Vzz_1e21_V_per_m2": -0.7, "asymmetry": 0.21, "Vzz_axis": "towards a neighbouring H", "isotope": "11B", "quadrupole_coupling_size_MHz": 0.689, "highest_NQR_line_MHz": 0.347}, "B43": {"Vzz_1e21_V_per_m2": -0.52, "asymmetry": 0.37, "Vzz_axis": "towards a neighbouring H", "isotope": "11B", "quadrupole_coupling_size_MHz": 0.513, "highest_NQR_line_MHz": 0.262}, "B44": {"Vzz_1e21_V_per_m2": -0.7, "asymmetry": 0.28, "Vzz_axis": "towards a neighbouring H", "isotope": "11B", "quadrupole_coupling_size_MHz": 0.687, "highest_NQR_line_MHz": 0.348}, "B45": {"Vzz_1e21_V_per_m2": -0.86, "asymmetry": 0.16, "Vzz_axis": "towards a neighbouring H", "isotope": "11B", "quadrupole_coupling_size_MHz": 0.84, "highest_NQR_line_MHz": 0.422}, "B46": {"Vzz_1e21_V_per_m2": -1.18, "asymmetry": 0.14, "Vzz_axis": "towards a neighbouring H", "isotope": "11B", "quadrupole_coupling_size_MHz": 1.16, "highest_NQR_line_MHz": 0.581}, "B47": {"Vzz_1e21_V_per_m2": -0.66, "asymmetry": 0.26, "Vzz_axis": "towards a neighbouring H", "isotope": "11B", "quadrupole_coupling_size_MHz": 0.644, "highest_NQR_line_MHz": 0.325}, "B48": {"Vzz_1e21_V_per_m2": -0.56, "asymmetry": 0.06, "Vzz_axis": "towards a neighbouring H", "isotope": "11B", "quadrupole_coupling_size_MHz": 0.549, "highest_NQR_line_MHz": 0.275}, "H1": {"Vzz_1e21_V_per_m2": 1.83, "asymmetry": 0.14, "isotope": "2H", "quadrupole_coupling_size_MHz": 0.126, "highest_NQR_line_MHz": 0.099}, "H2": {"Vzz_1e21_V_per_m2": 1.91, "asymmetry": 0.13, "isotope": "2H", "quadrupole_coupling_size_MHz": 0.132, "highest_NQR_line_MHz": 0.103}, "H3": {"Vzz_1e21_V_per_m2": 1.85, "asymmetry": 0.09, "isotope": "2H", "quadrupole_coupling_size_MHz": 0.128, "highest_NQR_line_MHz": 0.099}, "H4": {"Vzz_1e21_V_per_m2": 1.88, "asymmetry": 0.16, "isotope": "2H", "quadrupole_coupling_size_MHz": 0.13, "highest_NQR_line_MHz": 0.102}, "H5": {"Vzz_1e21_V_per_m2": 1.86, "asymmetry": 0.13, "isotope": "2H", "quadrupole_coupling_size_MHz": 0.129, "highest_NQR_line_MHz": 0.101}, "H6": {"Vzz_1e21_V_per_m2": 1.88, "asymmetry": 0.08, "isotope": "2H", "quadrupole_coupling_size_MHz": 0.13, "highest_NQR_line_MHz": 0.1}, "H7": {"Vzz_1e21_V_per_m2": 2.02, "asymmetry": 0.02, "isotope": "2H", "quadrupole_coupling_size_MHz": 0.14, "highest_NQR_line_MHz": 0.105}, "H8": {"Vzz_1e21_V_per_m2": 1.87, "asymmetry": 0.17, "isotope": "2H", "quadrupole_coupling_size_MHz": 0.129, "highest_NQR_line_MHz": 0.102}, "H9": {"Vzz_1e21_V_per_m2": 1.87, "asymmetry": 0.12, "isotope": "2H", "quadrupole_coupling_size_MHz": 0.129, "highest_NQR_line_MHz": 0.101}, "H10": {"Vzz_1e21_V_per_m2": 1.91, "asymmetry": 0.06, "isotope": "2H", "quadrupole_coupling_size_MHz": 0.132, "highest_NQR_line_MHz": 0.101}, "H11": {"Vzz_1e21_V_per_m2": 1.88, "asymmetry": 0.1, "isotope": "2H", "quadrupole_coupling_size_MHz": 0.13, "highest_NQR_line_MHz": 0.101}, "H12": {"Vzz_1e21_V_per_m2": 1.92, "asymmetry": 0.11, "isotope": "2H", "quadrupole_coupling_size_MHz": 0.133, "highest_NQR_line_MHz": 0.103}, "H13": {"Vzz_1e21_V_per_m2": 1.89, "asymmetry": 0.13, "isotope": "2H", "quadrupole_coupling_size_MHz": 0.131, "highest_NQR_line_MHz": 0.102}, "H14": {"Vzz_1e21_V_per_m2": 1.85, "asymmetry": 0.1, "isotope": "2H", "quadrupole_coupling_size_MHz": 0.128, "highest_NQR_line_MHz": 0.099}, "H15": {"Vzz_1e21_V_per_m2": 1.84, "asymmetry": 0.13, "isotope": "2H", "quadrupole_coupling_size_MHz": 0.127, "highest_NQR_line_MHz": 0.1}, "H16": {"Vzz_1e21_V_per_m2": 1.91, "asymmetry": 0.12, "isotope": "2H", "quadrupole_coupling_size_MHz": 0.132, "highest_NQR_line_MHz": 0.103}, "H17": {"Vzz_1e21_V_per_m2": 1.85, "asymmetry": 0.11, "isotope": "2H", "quadrupole_coupling_size_MHz": 0.128, "highest_NQR_line_MHz": 0.1}, "H18": {"Vzz_1e21_V_per_m2": 1.89, "asymmetry": 0.07, "isotope": "2H", "quadrupole_coupling_size_MHz": 0.13, "highest_NQR_line_MHz": 0.1}, "H19": {"Vzz_1e21_V_per_m2": 1.89, "asymmetry": 0.14, "isotope": "2H", "quadrupole_coupling_size_MHz": 0.13, "highest_NQR_line_MHz": 0.102}, "H20": {"Vzz_1e21_V_per_m2": 2.05, "asymmetry": 0.01, "isotope": "2H", "quadrupole_coupling_size_MHz": 0.142, "highest_NQR_line_MHz": 0.107}, "H21": {"Vzz_1e21_V_per_m2": 2.05, "asymmetry": 0.01, "isotope": "2H", "quadrupole_coupling_size_MHz": 0.142, "highest_NQR_line_MHz": 0.107}, "H22": {"Vzz_1e21_V_per_m2": 1.86, "asymmetry": 0.13, "isotope": "2H", "quadrupole_coupling_size_MHz": 0.129, "highest_NQR_line_MHz": 0.101}, "H23": {"Vzz_1e21_V_per_m2": 1.91, "asymmetry": 0.13, "isotope": "2H", "quadrupole_coupling_size_MHz": 0.132, "highest_NQR_line_MHz": 0.103}, "H24": {"Vzz_1e21_V_per_m2": 1.9, "asymmetry": 0.12, "isotope": "2H", "quadrupole_coupling_size_MHz": 0.132, "highest_NQR_line_MHz": 0.102}, "H25": {"Vzz_1e21_V_per_m2": 1.92, "asymmetry": 0.14, "isotope": "2H", "quadrupole_coupling_size_MHz": 0.132, "highest_NQR_line_MHz": 0.104}, "H26": {"Vzz_1e21_V_per_m2": 1.82, "asymmetry": 0.15, "isotope": "2H", "quadrupole_coupling_size_MHz": 0.126, "highest_NQR_line_MHz": 0.099}, "H27": {"Vzz_1e21_V_per_m2": 1.91, "asymmetry": 0.13, "isotope": "2H", "quadrupole_coupling_size_MHz": 0.132, "highest_NQR_line_MHz": 0.103}, "H28": {"Vzz_1e21_V_per_m2": 1.84, "asymmetry": 0.1, "isotope": "2H", "quadrupole_coupling_size_MHz": 0.127, "highest_NQR_line_MHz": 0.098}, "H29": {"Vzz_1e21_V_per_m2": 1.83, "asymmetry": 0.14, "isotope": "2H", "quadrupole_coupling_size_MHz": 0.126, "highest_NQR_line_MHz": 0.099}, "H30": {"Vzz_1e21_V_per_m2": 1.9, "asymmetry": 0.06, "isotope": "2H", "quadrupole_coupling_size_MHz": 0.131, "highest_NQR_line_MHz": 0.1}, "H31": {"Vzz_1e21_V_per_m2": 1.89, "asymmetry": 0.08, "isotope": "2H", "quadrupole_coupling_size_MHz": 0.131, "highest_NQR_line_MHz": 0.1}, "H32": {"Vzz_1e21_V_per_m2": 1.88, "asymmetry": 0.16, "isotope": "2H", "quadrupole_coupling_size_MHz": 0.13, "highest_NQR_line_MHz": 0.103}, "H33": {"Vzz_1e21_V_per_m2": 1.86, "asymmetry": 0.09, "isotope": "2H", "quadrupole_coupling_size_MHz": 0.128, "highest_NQR_line_MHz": 0.099}, "H34": {"Vzz_1e21_V_per_m2": 1.9, "asymmetry": 0.06, "isotope": "2H", "quadrupole_coupling_size_MHz": 0.131, "highest_NQR_line_MHz": 0.101}, "H35": {"Vzz_1e21_V_per_m2": 1.88, "asymmetry": 0.1, "isotope": "2H", "quadrupole_coupling_size_MHz": 0.13, "highest_NQR_line_MHz": 0.101}, "H36": {"Vzz_1e21_V_per_m2": 1.91, "asymmetry": 0.1, "isotope": "2H", "quadrupole_coupling_size_MHz": 0.132, "highest_NQR_line_MHz": 0.102}, "H37": {"Vzz_1e21_V_per_m2": 1.87, "asymmetry": 0.11, "isotope": "2H", "quadrupole_coupling_size_MHz": 0.129, "highest_NQR_line_MHz": 0.1}, "H38": {"Vzz_1e21_V_per_m2": 1.84, "asymmetry": 0.13, "isotope": "2H", "quadrupole_coupling_size_MHz": 0.127, "highest_NQR_line_MHz": 0.1}, "H39": {"Vzz_1e21_V_per_m2": 1.84, "asymmetry": 0.12, "isotope": "2H", "quadrupole_coupling_size_MHz": 0.127, "highest_NQR_line_MHz": 0.099}, "H40": {"Vzz_1e21_V_per_m2": 1.91, "asymmetry": 0.11, "isotope": "2H", "quadrupole_coupling_size_MHz": 0.132, "highest_NQR_line_MHz": 0.103}, "H41": {"Vzz_1e21_V_per_m2": 1.82, "asymmetry": 0.14, "isotope": "2H", "quadrupole_coupling_size_MHz": 0.126, "highest_NQR_line_MHz": 0.099}, "H42": {"Vzz_1e21_V_per_m2": 1.93, "asymmetry": 0.11, "isotope": "2H", "quadrupole_coupling_size_MHz": 0.133, "highest_NQR_line_MHz": 0.104}, "H43": {"Vzz_1e21_V_per_m2": 1.89, "asymmetry": 0.07, "isotope": "2H", "quadrupole_coupling_size_MHz": 0.131, "highest_NQR_line_MHz": 0.1}, "H44": {"Vzz_1e21_V_per_m2": 2.05, "asymmetry": 0.01, "isotope": "2H", "quadrupole_coupling_size_MHz": 0.141, "highest_NQR_line_MHz": 0.106}, "H45": {"Vzz_1e21_V_per_m2": 1.87, "asymmetry": 0.13, "isotope": "2H", "quadrupole_coupling_size_MHz": 0.129, "highest_NQR_line_MHz": 0.101}, "H46": {"Vzz_1e21_V_per_m2": 1.93, "asymmetry": 0.06, "isotope": "2H", "quadrupole_coupling_size_MHz": 0.133, "highest_NQR_line_MHz": 0.102}, "H47": {"Vzz_1e21_V_per_m2": 1.92, "asymmetry": 0.09, "isotope": "2H", "quadrupole_coupling_size_MHz": 0.133, "highest_NQR_line_MHz": 0.102}, "H48": {"Vzz_1e21_V_per_m2": 1.88, "asymmetry": 0.12, "isotope": "2H", "quadrupole_coupling_size_MHz": 0.13, "highest_NQR_line_MHz": 0.102}}}, "ground_state": {"method": "r²SCAN", "program": "dft", "energy_above_hull_meV_per_atom": 0, "magnetic_order": "ferromagnetic", "kind_of_order_is_decided_in_this_method": false}, "notes_on_the_results": {"notes": ["In 10²¹ V/m², Vzz comes out as +28.6 (asymmetry 0.65) at Np1, +19.1 (asymmetry 0.84) at Np2, +29.8 (asymmetry 0.47) at Np3 and +27.0 (asymmetry 0.49) at Np4. That isn't given as a value, since the f shell may be partly filled, and this calculation can't be relied on for which of its orbitals are filled.", "By Löwdin's projections, B10's p orbital along the axis of Vzz holds 0.97 electrons, and the two across it 0.72 each on average; B25's p orbital along the axis of Vzz holds 0.97 electrons, and the two across it 0.72 each on average; B34's p orbital along the axis of Vzz holds 0.97 electrons, and the two across it 0.72 each on average. These counts move charge from anions to cations, so they compare only between sites with like neighbours, and to about 0.03 electron. In our tests such counts followed large changes of a gradient, but not always those of about 10%.", "Where the asymmetry is near 1, Vzz's sign and axis say little.", "The remaining notes are on the crystal's structure and ground state.", "The crystal's relaxation began in space group P31c with 50 atoms in the primitive cell, and didn't keep that symmetry.", "The magnetic order is undecided, since the lowest states are too close to rank with confidence."]}, "run_times": {"this_property": ["r²SCAN single point with electric field gradients (100 atoms, 72 k-points, spin-polarised): 11 min on 16 vCPUs (AMD EPYC).", "r²SCAN single point (100 atoms, 72 k-points, spin-polarised): 11 min on 16 vCPUs (AMD EPYC).", "Together these used 5.8 vCPU-hours."]}}